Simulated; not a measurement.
{"formula": "YbPuRu2", "space_group": "R-3m", "property": "plasma frequency and Fermi velocity", "method": {"name": "r²SCAN", "program": "The DFT code and BoltzTraP2 26.3.1", "known_error": "In our tests on 28 metals, its plasma frequencies missed the measured ones by 13% in the median and were mostly too high, most of all in the magnets Fe and FeSn, at 1.7 and 2.6 times the measured."}, "notes": ["BoltzTraP2 interpolated the bands from 264 irreducible k-points. The sums over the Fermi surface are at 300 K, without spin–orbit coupling. The plasma frequency is Drude's, unscreened. All electrons are taken to have one mean free path λ, which isn't calculated. Correlations that make electrons heavier are left out.", "In reality an actinide's 5f bands are much changed by spin–orbit coupling and by correlation, which are left out, so these figures are only a rough guide wherever those bands reach the Fermi level.", "These are the figures of the magnetic order that is given, and can change much with that order.", "The remaining notes are on the crystal's structure and ground state.", "r²SCAN binds trivalent Yb too weakly, by about 0.6 eV for each Yb atom beyond its usual error, and divalent YbCl₂ by 0.4, in our tests against measurement. It also puts Yb's filled 4f levels too high, which narrows the gap of a compound of divalent Yb or closes it.", "A partly filled 5f shell has several states in r²SCAN, and a calculation can end in one that is up to 0.1 eV per atom above the lowest, with another gap and another ranking of the magnetic orders. In our tests, r²SCAN's volumes for metals with moments on plutonium ran from 6% too small to 10% too large.", "The ground state's moments on plutonium are the spins alone, without the orbital moments that spin–orbit coupling brings. The real moments on plutonium, and their order, may be quite different, and in many such metals they vanish.", "Spin–orbit coupling, which is left out, splits the 5f bands of plutonium, and DFT can miss strong correlation in them, so the real states at the Fermi level may be quite different.", "r²SCAN can give a metal moments that are too large, or that the real one lacks, and can choose the wrong order."], "values": {"plasma_frequency_eV": 3.75, "rms_fermi_velocity_1e5_m_per_s": 3.02, "resistivity_times_mean_free_path_1e-16_ohm_m2": 13.4, "lowest_plasma_frequency_eV": 3.62, "highest_plasma_frequency_eV": 4.01, "resistivity_times_mean_free_path_along_best_axis_1e-16_ohm_m2": 10.8, "resistivity_times_mean_free_path_along_worst_axis_1e-16_ohm_m2": 15.3, "spin_polarisation_of_current_percent": -30}, "structure": {"cell": {"a": 5.014, "c": 10.705}, "sites": [["Yb", "3a", 0, 0, 0], ["Pu", "3b", 0, 0, 0.5], ["Ru", "6c", 0, 0, 0.2755]], "relaxed_in": "r²SCAN", "starting_structure": "a calculated one from the Alexandria database"}, "ground_state": {"method": "r²SCAN", "program": "dft", "energy_above_hull_meV_per_atom": 0, "magnetic_order": "ferrimagnetic"}, "notes_on_the_results": {"notes": ["The plasma frequency is 3.62 eV in the ab plane and 4.01 along c, with a root mean square of 3.75.", "The resistivity times λ is 15.3 × 10⁻¹⁶ Ω m² in the ab plane and 10.8 along c, with a harmonic mean of 13.4.", "The mean plasma frequency is 2.22 eV for the majority spin and 3.02 eV for the minority spin, which add in squares. In these sums the two spins have 0.96 and 0.18 states per eV and atom, with root-mean-square velocities of 1.95 and 6.07 × 10⁵ m/s. With one relaxation time, the current's spin polarisation is 30%, in favour of the minority spin."]}, "run_times": {"this_property": ["r²SCAN single point with band energies, 7 runs (4 atoms, 15×15×15 k-mesh, spin-polarised): from 51 s to 2.6 min (both of those: bands at 116 k-points) on 16 vCPUs (AMD EPYC), summing to 11 min.", "BoltzTraP2, band interpolation and Boltzmann transport, 2 runs (4 atoms, 13 bands): 9 s (116 irreducible k-points) and 9 s (264 irreducible k-points) on 4 vCPUs (AMD EPYC).", "Together these used 3.0 vCPU-hours."]}}